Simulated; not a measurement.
{"formula": "Tl4Y3PaTe8", "space_group": "R-3m", "property": "Bader charges", "method": {"name": "r²SCAN+rVV10, with Bader's analysis of the density", "program": "our DFT code", "known_error": "In our tests on over 100 crystals, our DFT code's and VASP's mean charges of an element differed by 0.01 e in the median, and by about 0.3 e at most, in perchlorates, where our DFT code's match a calculation with all the electrons."}, "notes": ["A Bader charge is not an oxidation state: in a salt it's usually smaller, and in an alloy it also counts how the atoms share the space.", "Our own script averages the atoms' charges, and gives any maximum of the density on a bond between two like atoms of a non-metal or metalloid to those atoms.", "Electrons between the atoms, as in an electride, count as an atom's unless the density has a maximum there.", "The values leave out spin–orbit coupling.", "The remaining notes are on the crystal's structure and ground state.", "Few compounds of Pa have been made, so a missing competing phase is likelier than usual.", "A partly filled 5f shell has several states in r²SCAN, and a calculation can end in one that is up to 0.1 eV per atom above the lowest, with another gap and another ranking of the magnetic orders. In our tests, r²SCAN's volumes for metals with moments on uranium, plutonium or americium ran from 6% too small to 15% too large.", "The ground state's moments on protactinium are the spins alone, without the orbital moments that spin–orbit coupling brings. The real moments on protactinium, and their order, may be quite different, and in many such metals they vanish.", "r²SCAN+rVV10 can give a metal moments that are too large, or that the real one lacks, and can choose the wrong order."], "caution": "The crystal's structure or ground state is in some doubt; see the notes after the results.", "values": {"mean_charges_e": {"Tl": 0.49, "Y": 1.83, "Pa": 1.79, "Te": -1.16}, "mean_basin_volumes_Å3": {"Tl": 31.9, "Y": 16.8, "Pa": 24.2, "Te": 43.5}}, "structure": {"cell": {"a": 8.833, "c": 24.424}, "sites": [["Tl", "3a", 0, 0, 0], ["Tl", "9e", 0.5, 0, 0], ["Y", "9d", 0.5, 0, 0.5], ["Pa", "3b", 0, 0, 0.5], ["Te", "6c", 0, 0, 0.2383], ["Te", "18h", 0.1646, 0.8354, 0.0937]], "relaxed_in": "r²SCAN+rVV10", "starting_structure": "a calculated one from the Alexandria database"}, "ground_state": {"method": "r²SCAN+rVV10", "program": "our DFT code", "energy_above_hull_meV_per_atom": 26, "magnetic_order": "antiferromagnetic", "kind_of_order_is_decided_in_this_method": false}, "notes_on_the_results": {"notes": ["The remaining notes are on the crystal's structure and ground state.", "The magnetic order is undecided, since the lowest states are too close to rank with confidence.", "A distortion to a lower symmetry strains the crystal by up to 0.3%, which is averaged out in the structure that is given.", "The ground state's Fermi level lies about 0.3 eV above a gap of about 0.6 eV, with 4 electrons between them for every 32 atoms. DFT can miss strong correlation in the 5f bands of protactinium, so the real states at the Fermi level may be quite different.", "Spin–orbit coupling takes the ground state's density of states at the Fermi level from 0.18 to 0.22 per eV per atom."]}, "run_times": {"this_property": ["Our DFT code, r²SCAN+rVV10 single point with Bader charges (32 atoms, 192 k-points, spin-polarised): 20 min on 16 vCPUs (Intel Xeon)."]}}